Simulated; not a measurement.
{"formula": "Yb", "space_group": "Fm-3m", "property": "relaxed structure and ground state", "method": {"name": "AM05", "program": "VASP 6.6.1", "in_general": "The crystal is relaxed with density functional theory in VASP, a plane-wave PAW code, using AM05, a GGA functional, with spin. DFT starts from a learned potential's guess (PET-MAD or PET-OMat) where that lies near the starting structure, and from the starting structure too where the guess goes far. A few collinear magnetic orders are tried wherever a moment survives, and the relaxation keeps the starting symmetry unless such an order lowers it. All this is at 0 K, for perfectly ordered crystals, without zero-point energy, spin–orbit coupling, a Hubbard U or long-range dispersion forces. VASP gives the energies, forces and stresses, and our own optimiser moves the atoms and the cell, with the stress corrected for the finite cutoff."}, "notes": ["Yb's 4f electrons are in the valence. Functionals often place such levels poorly, and we haven't tested AM05 on them."], "values": {"volume_Å3_per_atom": 33.21, "density_g_per_cm3": 8.65, "formation_energy_eV_per_atom": 0.0, "band_gap_eV": 0.0, "magnetic_order": "none"}, "structure": {"cell": {"a": 5.103}, "sites": [["Yb", "4a", 0, 0, 0]], "relaxed_in": "AM05", "starting_structure": "a measured one from the Crystallography Open Database", "before_relaxation": {"space_group": "Fm-3m", "cell": {"a": 5.486}, "sites": [["Yb", "4a", 0, 0, 0]]}}, "measured": ["Measured at an unlisted temperature: a = 5.486 Å (Spedding et al., Acta Crystallographica, 1956; COD 9010997). The relaxed volume is 19.5% smaller."], "notes_on_the_results": {"notes": ["Relaxed Yb: space group Fm-3m, 1 atom in the primitive cell, 33.21 Å³ per atom, 8.65 g/cm³", "Neighbours: Yb has 12 Yb at 3.61 Å [cuboctahedron].", "Formation energy: 0.000 eV per atom, from fcc Yb (space group Fm-3m).", "Magnetism: no moments. No lower state came from starting with parallel spins.", "Band gap (AM05): none, or under 0.05 eV, as the valence and conduction bands touch or nearly do. The density of states at the Fermi level, averaged over about 0.1 eV, is 0.86 per eV per atom."]}, "run_times": {"this_calculation": ["VASP, AM05 single point, 3 runs (1 atom, light settings): from 12 s (5×5×5 k-mesh, spin-polarised) to 27 s (11×11×11 k-mesh, spin-polarised) on 16 vCPUs, summing to 54 s.", "The learned potential PET-OMat, finite-difference Hessian to precondition DFT's relaxation, 3 runs (1 atom): 4 to 5 s each on 4 vCPUs (AMD EPYC), summing to 13 s.", "VASP, AM05 relaxation, 3 runs (1 atom): from 50 s (15×15×15 k-mesh, 3 steps) to 63 s (6×6×6 k-mesh, 4 steps) on 16 vCPUs, summing to 2.9 min.", "VASP, AM05 single point with band energies (1 atom, 11×11×11 k-mesh, bands at 134 k-points): 28 s on 16 vCPUs (AMD EPYC).", "Together these used 68 vCPU-minutes."]}}